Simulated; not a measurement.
{"formula": "Bi2CuO4", "space_group": "P4/ncc", "property": "refractive index and optical absorption", "method": {"name": "r²SCAN by independent particles, moved to HSE06's gap, without excitons, local fields, phonons or spin–orbit coupling", "program": "dft", "known_error": "We have no test on magnets, and in our tests on 54 other crystals with direct gaps over 1.2 eV, it missed the refractive index measured below the gap by 3% on average."}, "notes": ["The onsets share the error of HSE06's gap. In our tests on nine magnetic oxides of copper, HSE06's gap was always wider than the measured one, by 1.4 eV on average.", "Coordinates of k are in the reciprocal axes of the conventional cell.", "The remaining notes are on the crystal's structure and ground state.", "r²SCAN can choose the wrong magnetic order, or give one to a crystal that really has none."], "caution": "Some of these results are doubtful; see the notes after them.", "structure": {"origin_choice": 2, "cell": {"a": 8.497, "c": 5.849}, "sites": [["Bi", "8f", 0.0815, 0.9185, 0.25], ["Cu", "4c", 0.25, 0.25, 0.0772], ["O", "16g", 0.0488, 0.1439, 0.0895]], "relaxed_in": "r²SCAN", "starting_structure": "a measured one from the Crystallography Open Database"}, "values": {"refractive_index_at_long_wavelengths": 2.26, "electronic_permittivity": 5.11, "refractive_index_at_589_nm": 2.35, "refractive_index_at_589_nm_by_polarisation": {"across c": 2.38, "along c": 2.29}, "birefringence_at_long_wavelengths": 0.065, "birefringence_at_589_nm": 0.093, "abbe_number": 17, "onset_of_direct_absorption_at_1_per_μm_eV": 3.35, "onset_above_band_gap_eV": 0.25, "onset_of_direct_absorption_at_10_per_μm_eV": 3.39, "direct_absorption_at_589_nm_per_μm": 0, "efficiency_of_an_ideal_solar_cell_0.5_μm_thick_by_direct_absorption_percent": 1.7}, "measured": ["The measured optical gap is 1.6 eV, the upper end of a range from 1.55 eV, at an unstated temperature, by surface photovoltage spectroscopy, on films in heterojunctions, taken here to be of the form with space group P4/ncc (Song et al., Chemical Science, 2020).", "A measured optical gap includes the effect of vibrations, which usually narrow it, by as much as 1 eV in the widest gaps. The exciton's binding lowers it too, and only some calculations include that. It can lie above a calculated one where the gap is indirect or forbidden, or where it is read from a Tauc plot, which depends on the kind of transition that is assumed."], "ground_state": {"method": "r²SCAN", "program": "dft", "energy_above_hull_meV_per_atom": 0, "magnetic_order": "antiferromagnetic"}, "notes_on_the_results": {"notes": ["Every transition is moved up by 1.83 eV, which makes the least direct gap 3.26 eV, as in HSE06. The band gap in HSE06 is 3.09 eV, and without phonons nothing is absorbed between the two.", "The transition across r²SCAN's least direct gap, at a point near k = (0.48, 0, 0.23), is weak: its Kane energy 2|p|²/m is 0.01 eV, as a mean over polarisations (0.02 across c and 0.00 along c). The first transition at that point whose mean Kane energy is 1 eV or more lies 2.53 eV higher.", "The polarisations' onsets lie close together: their spread, from where one reaches 1 per μm to where all do, is 0.03 eV.", "Up to 10 eV, the mean ε₂, smoothed, has 5 peaks, of which the lowest in energy and the most prominent are 3.2 at 3.5 eV, 8.1 at 6.0 eV, 7.7 at 7.3 eV and 6.9 at 8.7 eV.", "Sunlight (AM1.5G) offers 1.4 mA/cm² above the band gap of 3.09 eV, of which a film 500 nm thick on a mirror, with no reflection at its front, absorbs 0.7. With only the radiative loss of a perfect absorber with that gap, a film's efficiency would be 1.7%. That is as uncertain as the absorption near the edge.", "The shift exceeds the gap that it corrects, so the strength of the absorption near the edge is uncertain. Where that absorption is strong, the index is uncertain too, even at long wavelengths. In a magnet one shift for all transitions is crude, and those within an ion's own shell, which colour many such crystals, are missing. If p, d or f levels of Bi form a band edge, spin–orbit coupling mixes them, which can brighten a weak or forbidden transition, though not one that parity forbids.", "The remaining notes are on the crystal's structure and ground state.", "Without a U, the gap in r²SCAN of a compound with moments on an open d shell can be several times too narrow."]}, "run_times": {"this_property": ["HSE06 single point with band energies (28 atoms, 16 k-points, bands at 2 k-points, spin-polarised): 6.5 min on 16 vCPUs (AMD EPYC).", "r²SCAN single point with independent-particle optics, 2 runs (28 atoms, 90 k-points, spin-polarised): 75 s (1 k-point for the optics, 37 empty bands) and 14 min (88 empty bands) on 16 vCPUs (AMD EPYC).", "Together these used 5.7 vCPU-hours."]}}